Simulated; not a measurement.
{"formula": "TlCuCr4Se8", "space_group": "F-43m", "property": "orbital make-up of the electronic states", "method": {"name": "r²SCAN, with Löwdin's projections of the states", "program": "our DFT code", "known_error": "In our tests on 61 crystals, our DFT code and VASP agreed within 0.05 eV on a centre and 1 point on a share nine times in ten, but another choice of orbitals often changes a share by 10 to 60% of itself, and typically moves a centre by 0.1 eV, or by 0.3 for an early metal's d and 0.7 for a metal's p."}, "notes": ["Our DFT code projects the states on free atoms' orbitals, made orthogonal by Löwdin's method, and our own script averages over energy, so counts and shares are approximate.", "A shell's centre is the mean energy of the middle 80% of its filled states, over all its element's atoms, and its marks are the means around their 10% and 90% points. Its count includes its share of the bonds, so a formally empty shell has one too.", "Energies are from the Fermi level, and states are counted down to −12 eV, or −17 for Tl 6s, Tl 6p, Cr 3d and Se 4p. A shell may have gaps between its marks, so its centre is a mean and needn't be a level. Weight in a distant band can pull a mark far out, and the centre too.", "Densities of states are of both spins, and are converged to about 5%, except beside narrow peaks and in dips. Those at the Fermi level are averaged over about 0.1 eV, so beside a steep edge they take in its tail.", "The rest of the states lies in shells that aren't named, such as most elements' outer s, or in no orbital, as between the atoms. Most metals' empty p shells aren't projected on, so their neighbours' counts and shares take in part of that weight.", "These states are calculated without spin–orbit coupling, which would split Se 4p and Tl 6p.", "The remaining notes are on the crystal's structure and ground state.", "r²SCAN can give a metal moments that are too large, or that the real one lacks, and can choose the wrong order."], "caution": "The crystal's structure or ground state is in some doubt; see the notes after the results.", "structure": {"cell": {"a": 10.686}, "sites": [["Tl", "4a", 0, 0, 0], ["Cu", "4c", 0.25, 0.25, 0.25], ["Cr", "16e", 0.6203, 0.6203, 0.6203], ["Se", "16e", 0.3833, 0.3833, 0.3833], ["Se", "16e", 0.8583, 0.8583, 0.8583]], "relaxed_in": "r²SCAN", "starting_structure": "a calculated one, made by putting other elements into a structure from the Materials Project or the Crystallography Open Database and relaxing it with the learned potential PET-OMat"}, "values": {"filled_shells": {"Tl 6s": {"electrons_per_atom": 1.3, "centre_eV": -7.13, "lower_mark_eV": -12.5, "upper_mark_eV": -3.3}, "Tl 6p": {"electrons_per_atom": 1.5, "centre_eV": null, "lower_mark_eV": null, "upper_mark_eV": -1.4}, "Cu 3d": {"electrons_per_atom": 9.7, "centre_eV": -1.61, "lower_mark_eV": -3.1, "upper_mark_eV": -0.6}, "Cr 3d": {"electrons_per_atom": 4.7, "centre_eV": -2.3, "lower_mark_eV": -4.7, "upper_mark_eV": -1.1}, "Se 4p": {"electrons_per_atom": 4.6, "centre_eV": -3.09, "lower_mark_eV": -5.1, "upper_mark_eV": -1.1}}, "states_at_the_fermi_level_per_eV_per_atom": null, "mean_states_per_eV_per_atom_in_ranges_from_the_fermi_level": {"−1.5 to 0 eV": 0.69, "−0.3 to 0 eV": 0.31, "0 to 0.3 eV": 0.018, "0 to 1.5 eV": 0.2}, "shares_at_the_fermi_level_percent": {"Se 4p": 66, "Cu 3d": 15, "Cr 3d": 12, "Tl 6s": 2, "Tl 6p": 1, "the rest": 4}, "states_at_the_fermi_level_per_eV_per_atom_of_its_element": null}, "ground_state": {"method": "r²SCAN", "program": "our DFT code", "energy_above_hull_meV_per_atom": 17, "magnetic_order": "ferromagnetic"}, "notes_on_the_results": {"notes": ["Part of Tl 6p lies far down, among the s bands, which pull its lower mark down to −13.9 eV, and can pull its centre too, which comes out at −5.91 eV, so neither is given as a value.", "No value is given for the states at the Fermi level, since the states vary too steeply with energy there for an average to describe them.", "Within 1.5 eV of the Fermi level the density of states, per eV and atom and averaged over about 0.1 eV, is highest (1.33) at the lower end of that range. Within 1.5 eV of the Fermi level it is lowest (0.016) at +0.20 eV.", "The remaining notes are on the crystal's structure and ground state.", "The ground state's bands, in r²SCAN, touch or overlap only slightly, and that functional can close a real gap."]}, "run_times": {"this_property": ["Our DFT code, r²SCAN single point with density of states (14 atoms, 6×6×6 k-mesh, 11×11×11 k-mesh for the density of states, spin-polarised): 4.5 min on 16 vCPUs (Intel Xeon)."]}}